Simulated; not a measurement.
{"formula": "Ba2SrV2O8", "space_group": "R3m", "property": "large polarons", "method": {"name": "r²SCAN, by Fröhlich's model and Feynman's solution of it, from the band masses, the Born charges and the vibrations at Γ", "program": "dft", "known_error": "In our tests on six simple semiconductors and halides, the electrons' coupling lay within 20% of the value that follows from measurements in five (listed by Devreese, arXiv:cond-mat/0004497) and was half of it in CuCl (whose measured phonon we took from memory), and holes, edges of d or f bands and compounds of Pb, Bi or Po weren't tested."}, "notes": ["Masses are in electron masses, at the polar phonons' energy from each band edge, and α is the Fröhlich coupling. The model leaves out short-range forces, which can trap a carrier whatever its α.", "Here k is in the reciprocal vectors of the cell that is given.", "The remaining notes are on the crystal's structure and ground state.", "In our tests on thirteen oxides of pentavalent V, the gap in r²SCAN was from 13% narrower than the measured one to 30% wider, and more often wider."], "caution": "Some of these results are doubtful; see the notes after them.", "structure": {"cell": {"a": 5.728, "c": 20.931}, "sites": [["Ba", "3a", 0, 0, 0], ["Ba", "3a", 0, 0, 0.2041], ["Sr", "3a", 0, 0, 0.4094], ["V", "3a", 0, 0, 0.6121], ["V", "3a", 0, 0, 0.7957], ["O", "3a", 0, 0, 0.5304], ["O", "3a", 0, 0, 0.8766], ["O", "9b", 0.1628, 0.8372, 0.7687], ["O", "9b", 0.1714, 0.8286, 0.3075]], "relaxed_in": "r²SCAN", "starting_structure": "a calculated one from the Materials Project"}, "values": {"electron_frohlich_coupling": null, "electron_polaron_binding_meV": null, "electron_polaron_mass_m_e": null, "hole_frohlich_coupling": null, "hole_polaron_binding_meV": null, "hole_polaron_mass_m_e": null, "mean_longitudinal_polar_phonon_meV": null}, "ground_state": {"method": "r²SCAN", "program": "dft", "energy_above_hull_meV_per_atom": 9, "magnetic_order": "none"}, "notes_on_the_results": {"notes": ["A vibration at Γ is imaginary, at 110i cm⁻¹, so the crystal would distort. That vibration's kinetic energy is 100% O.", "ε∞ is 3.66. What follows is for the undistorted crystal, and leaves out any vibration that stays imaginary with the long wave's own field. By the others, 1/ε∞ − 1/ε₀, as a mean over directions, is 0.220. The longitudinal polar modes that screen most lie between 16 and 113 meV. One mean stands for them only roughly. Of all this, only ε∞ counts as a value.", "Electrons, at the zone-boundary point k = (0.5, 0, 0.5): the conductivity mass is 2.4, and α uses ⟨√m⟩² = 2.5. Summed over the polar modes, α is 7.02, and with a mean phonon of 37 meV the length √(ħ/2mω) is 6.4 Å. The polaron is bound by 304 meV, and its mass is 41. The polaron's binding and mass are unsure, since so strongly coupled a carrier may well trap itself and hop, which a large polaron's model doesn't describe. None of these numbers for the electrons counts as a value, since the crystal would distort.", "Holes, at the zone-boundary point k = (0, 0, 1.5): the conductivity mass is 2.6, and α uses ⟨√m⟩² = 2.7, over 2 bands. Summed over the polar modes, α is 7.50, and with a mean phonon of 37 meV the length √(ħ/2mω) is 6.1 Å. The polaron is bound by 330 meV, and its mass is 98. The bands' mixing, which is left out, would make the polaron heavier. By direction and band, the masses run from about 1.4 to 8.5 or more, so one mass stands for them only roughly. The polaron's binding and mass are unsure, since so strongly coupled a carrier may well trap itself and hop, which a large polaron's model doesn't describe. Another valley at a point near k = (0, 0, 0.02), 0.10 eV further from the gap, is left out. None of these numbers for the holes counts as a value, since the crystal would distort."]}, "run_times": {"this_property": ["r²SCAN DFPT Γ-point phonons, permittivity and Born charges with their ground state (13 atoms, 4×4×4 k-mesh, further k-points of its own for the field's response): 22 s on 16 vCPUs (AMD EPYC).", "r²SCAN single point with band energies (13 atoms, 4×4×4 k-mesh, bands at 98 k-points): 10 s on 16 vCPUs (AMD EPYC).", "r²SCAN single point with band energies, 4 runs (13 atoms, 4×4×4 k-mesh): from 5 s (bands at 3 k-points) to 16 s (bands at 56 k-points) on 4 vCPUs (AMD EPYC), summing to 33 s.", "Together these used 11 vCPU-minutes."]}}